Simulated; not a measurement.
{"material": "amorphous Sb₁₆Te₇₀Se₁₄", "family": "selector and phase-change alloys", "design": {"base": "Te", "second": "Sb", "second_percent": 16, "third": "Se", "third_percent": 14, "fourth": null, "fourth_percent": 0}, "nominal_atomic_percent": {"Sb": 16.0, "Se": 14.0, "Te": 70.0}, "method": "One cell of this glass, which learned potentials quenched from the melt and DFT then relaxed. One cell's values scatter about the glass's. The melts were cooled under a load, which was chosen to bring six trial glasses near their measured densities. So fast a quench leaves more disorder than a real glass has, and the composition may really crystallise or unmix. VASP then calculated the cells in r²SCAN+rVV10 at one k-point, without spin. A cell counts as relaxed if no force is over 0.15 eV/Å. A learned potential proposes how the ions follow a strain or a field, and directions in which it slides are pinned. That can leave one cell's modulus a fifth too high. The moduli are Voigt's averages, an upper bound. Neighbours are counted within 0.4 Å of the sum of their covalent radii but not across four-membered rings, and their means are over the atoms. The mean bond length averages each kind of bond's median. The formation energy is from the elements' crystals and molecules, whose runs had their own cutoff and k-meshes, with no correction. The electrons' responses are plain r²SCAN's. The spectrum is of independent electrons on a finer mesh, with the empty bands raised by HSE06's shift. Tauc's line is fitted where α is 100,000 to 400,000 per cm. The index is at 1550 nm, from that spectrum alone. The index leaves out the defects' absorption, below the Tauc gap or under 0.25 eV in r²SCAN. A nearly gapless cell's index can be a fifth from the others'.", "check_against_measurements": {"summary": "Against measurements on chalcogenide films and glasses, this method's mean error, and its root-mean-square error in a change, were: density 3% low and 4% (32 cases, and 1 with no value); Young's modulus 14% low and 20% (32 cases); index 7% high and 11% (18 cases); dielectric constant κ 4% high and 24% (8 cases, and 2 with no value); Tauc gap 22% low and 29% (27 cases). Over amorphous materials of all sorts, they were 1% high and 2% for 50 bond lengths, and 1% high and 13% for 53 coordination numbers. Between like materials the Tauc gap did no better than predicting no change. There were too few cases to judge dielectric constant κ. No formation energy or thermal conductivity was compared.", "properties": {"density": {"bar": "met", "least_change_taken_as_resolved": "10%"}, "Young's modulus": {"bar": "missed, with an error in a change of 20%, against a bar of 13% and 44% for predicting no change", "least_change_taken_as_resolved": "22%"}, "refractive index": {"bar": "missed, with an error in a change of 11%, against a bar of 3.5% and 22% for predicting no change", "least_change_taken_as_resolved": "13%"}, "mean bond length": {"bar": "missed, with an error in a change of 2.7% among films, against a bar of 2% and 22% for predicting no change", "least_change_taken_as_resolved": "4%"}, "mean coordination number": {"bar": "missed, with an error in a change of 13% (15% among films), against a bar of 10% and 69% for predicting no change", "least_change_taken_as_resolved": "17%"}}, "failed": {"Tauc gap, between like materials": "an error in a change of 29%, against a bar of 9% and 24% for predicting no change"}}, "atoms_in_the_cell": {"Sb": 16, "Se": 14, "Te": 70}, "density_g_per_cm3": 5.635, "youngs_modulus_gpa": 17.952, "mean_coordination": 2.4, "mean_bond_length_angstrom": 2.793, "formation_energy_ev_per_atom": 0.041, "bulk_modulus_gpa": 16.133, "shear_modulus_gpa": 6.828, "failures": [], "structure_from_the_learned_potential": {"cubic_cell_side_angstrom": 14.957, "positions_angstrom": {"Sb": [[14.834, 12.751, 11.226], [2.842, 14.828, 9.406], [14.342, 8.863, 5.243], [7.208, 14.774, 1.176], [4.406, 2.572, 1.765], [0.177, 1.71, 12.113], [5.252, 11.826, 10.637], [7.82, 9.932, 0.461], [11.764, 8.966, 1.51], [1.591, 7.324, 13.803], [9.421, 8.916, 4.409], [13.84, 7.526, 11.19], [2.786, 7.961, 6.639], [6.152, 5.356, 6.953], [4.589, 6.678, 3.385], [8.588, 2.972, 14.121]], "Se": [[2.532, 12.4, 10.376], [9.341, 0.553, 14.818], [1.087, 10.098, 6.889], [12.457, 8.658, 7.221], [14.741, 0.178, 10.044], [11.51, 10.332, 3.713], [3.778, 5.482, 5.873], [9.202, 7.918, 1.986], [5.756, 1.686, 14.645], [14.543, 5.796, 13.097], [4.03, 9.033, 4.26], [12.35, 0.757, 12.926], [10.63, 0.744, 9.342], [0.76, 6.697, 5.629]], "Te": [[8.095, 9.21, 12.262], [4.689, 9.35, 12.148], [12.373, 14.339, 1.297], [13.357, 14.415, 5.751], [10.917, 9.686, 12.712], [9.243, 12.874, 2.566], [10.927, 12.6, 6.416], [10.331, 11.378, 0.101], [0.09, 4.069, 10.36], [10.393, 7.393, 9.972], [3.983, 1.662, 5.839], [1.726, 14.057, 2.743], [7.072, 1.103, 11.385], [5.763, 14.654, 9.226], [8.262, 11.432, 10.493], [10.92, 2.282, 11.353], [5.019, 10.837, 7.922], [8.425, 6.4, 13.888], [7.155, 11.12, 3.089], [11.217, 6.474, 13.644], [5.16, 7.992, 0.714], [4.409, 0.034, 3.149], [3.39, 5.38, 12.754], [14.374, 10.693, 1.105], [0.567, 13.806, 13.787], [1.625, 11.933, 4.818], [8.286, 5.194, 10.972], [11.043, 0.757, 3.379], [0.607, 2.931, 7.899], [1.444, 6.603, 1.649], [0.734, 13.644, 6.981], [12.921, 6.721, 3.097], [3.115, 1.542, 11.808], [11.444, 3.705, 14.248], [9.553, 2.479, 5.491], [2.846, 6.511, 9.298], [3.275, 14.46, 13.7], [11.77, 3.421, 2.978], [8.714, 8.373, 8.016], [7.366, 2.265, 3.335], [13.876, 12.764, 3.063], [13.477, 3.613, 5.183], [4.208, 13.295, 6.914], [7.338, 13.939, 5.456], [11.079, 6.664, 5.158], [8.8, 4.221, 8.345], [2.238, 3.194, 4.264], [11.726, 12.571, 9.04], [6.06, 7.577, 8.789], [5.934, 3.661, 10.873], [4.348, 11.368, 0.947], [1.942, 2.208, 0.321], [2.847, 10.738, 13.654], [6.489, 12.49, 14.21], [14.035, 9.715, 12.958], [11.98, 2.138, 7.464], [5.337, 5.331, 14.746], [1.497, 8.518, 10.609], [1.636, 9.706, 2.677], [8.224, 4.296, 1.689], [11.466, 4.895, 8.625], [8.168, 11.742, 6.888], [0.344, 4.047, 1.616], [12.181, 13.196, 12.462], [0.092, 1.367, 4.117], [7.767, 1.109, 7.192], [3.35, 2.964, 8.382], [7.216, 6.429, 4.587], [13.364, 10.244, 9.045], [8.675, 13.517, 12.287]]}}, "structure_relaxed_by_dft": {"cubic_cell_side_angstrom": 15.229, "positions_angstrom": {"Sb": [[15.033, 13.086, 11.511], [2.892, 15.093, 9.824], [14.75, 8.916, 5.147], [7.308, 14.818, 1.174], [4.268, 2.342, 1.946], [0.166, 1.783, 12.379], [5.3, 12.02, 10.761], [8.204, 9.927, 0.498], [12.204, 9.14, 1.392], [1.629, 7.446, 14.19], [9.799, 8.985, 4.286], [14.324, 7.83, 11.389], [2.786, 7.951, 6.718], [6.424, 5.552, 6.885], [4.509, 6.657, 3.335], [8.402, 3.058, 14.615]], "Se": [[2.73, 12.569, 10.876], [9.351, 0.666, 15.196], [1.168, 10.097, 6.982], [12.733, 8.937, 7.125], [15.15, 0.25, 10.304], [11.906, 10.372, 3.642], [3.937, 5.407, 6.309], [9.586, 7.973, 1.859], [5.706, 1.504, 15.126], [14.726, 6.138, 13.352], [3.831, 9.046, 4.173], [12.598, 0.734, 13.128], [10.66, 0.728, 9.617], [0.783, 6.697, 5.642]], "Te": [[8.304, 9.563, 12.06], [5.001, 9.612, 12.609], [12.309, 14.682, 1.347], [13.742, 14.79, 6.711], [11.237, 9.781, 12.957], [9.628, 13.052, 2.452], [10.985, 12.66, 6.041], [10.589, 11.512, 0.107], [0.144, 4.117, 10.654], [10.511, 8.075, 10.037], [3.975, 1.457, 5.929], [1.586, 14.327, 2.94], [7.196, 1.193, 11.626], [5.851, 14.927, 9.642], [8.539, 11.985, 10.671], [10.956, 2.257, 11.685], [5.134, 10.98, 8.076], [8.479, 6.422, 13.478], [7.551, 11.162, 2.981], [11.194, 6.425, 13.908], [5.303, 7.773, 0.825], [4.37, 15.074, 3.394], [3.542, 5.738, 12.968], [14.514, 11.106, 1.1], [0.495, 14.06, 14.092], [1.525, 12.182, 4.874], [8.741, 4.981, 10.877], [11.002, 0.841, 3.502], [0.697, 3.087, 8.163], [1.384, 6.575, 1.653], [1.378, 13.887, 7.249], [13.335, 6.846, 3.108], [3.169, 1.551, 12.218], [11.271, 3.681, 14.685], [9.281, 2.509, 5.494], [2.822, 6.708, 9.355], [3.196, 14.709, 14.1], [11.927, 3.389, 3.054], [8.818, 8.423, 7.854], [6.973, 2.891, 3.763], [13.979, 13.133, 2.984], [13.497, 3.668, 5.358], [4.263, 13.441, 7.114], [7.373, 14.082, 5.431], [11.379, 6.701, 5.101], [10.294, 4.499, 8.069], [2.047, 2.947, 4.629], [12.144, 13.029, 8.49], [6.289, 7.647, 8.831], [6.266, 3.811, 10.742], [4.727, 11.503, 1.089], [1.813, 2.167, 0.451], [3.134, 11.003, 14.103], [6.76, 12.71, 14.474], [14.186, 10.057, 13.111], [11.949, 2.049, 7.711], [5.241, 5.143, 15.104], [1.712, 8.752, 10.847], [1.649, 9.789, 2.858], [8.045, 4.54, 1.863], [12.221, 5.868, 9.502], [8.355, 11.876, 6.772], [0.218, 4.021, 1.691], [12.306, 13.549, 12.388], [14.957, 1.351, 4.436], [7.672, 0.993, 7.179], [3.404, 2.795, 8.663], [7.016, 7.137, 4.617], [13.788, 10.634, 8.675], [8.898, 13.928, 12.668]]}}, "run_times": ["melt and quench on a learned NEP in LAMMPS, and an anneal on PET-MAD-S 1.6, 6 runs (100 atoms): 1,018 to 1,626 s each on 4 vCPUs (AMD EPYC).", "r²SCAN+rVV10 relaxation in VASP, 6 runs (100 atoms): 835 to 2,919 s each on 16 vCPUs (AMD EPYC, Intel Xeon).", "a step, with no result, 4 runs: 110 to 5,334 s each on 16 vCPUs (AMD EPYC, Intel Xeon).", "r²SCAN+rVV10 elastic constants in VASP, 5 runs (100 atoms): 1,240 to 1,670 s each on 16 vCPUs (AMD EPYC, Intel Xeon).", "HSE06 levels in VASP, 4 runs (100 atoms): 211 to 320 s each on 16 vCPUs (AMD EPYC).", "r²SCAN optical spectrum in VASP, 4 runs (100 atoms): 582 to 1,181 s each on 16 vCPUs (AMD EPYC, Intel Xeon).", "r²SCAN+rVV10 elastic constants in VASP, with no result: 456 s on 16 vCPUs (AMD EPYC)."]}